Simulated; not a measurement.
{"formula": "Be2PN3", "space_group": "Cmc2_1", "property": "point defect", "of": {"defect": "O on N's site", "site": ["N", "8b", 0.16, 0.1733, 0.3794]}, "method": {"name": "r²SCAN supercell at one k-point, searched from several starting structures in PBEsol, relaxed in VASP, given its energies by single points in our DFT code, corrected for its size, and set against HSE06's band edges", "program": "VASP 6.6.1 for the supercells' structures, with our DFT code for their energies, our DFT code for the band edges and the permittivity, and pydefect 0.10.1 for the correction", "known_error": "Twenty donors' levels were 0.15 eV from measured ones on average, but the seven deeper than 0.1 eV were 0.4 off and the worst 1.4; formation energies were 0.5 eV off for Schottky and Frenkel pairs, nearly all in halides, and a like calculation of neutral oxygen vacancies was 0.8 eV off. All those tests but the oxygen vacancies' had VASP's energies for the supercells, and not our DFT code's. The cells weren't relaxed again in our DFT code, which would usually change the energies only slightly. A capture's relaxation and emission peak are more sensitive to that."}, "notes": ["The remaining notes are on the crystal's structure and ground state.", "The gap in r²SCAN is typically 20 to 30% too narrow, by our tests."], "caution": "Some of these results are doubtful; see the notes after them.", "structure": {"cell": {"a": 8.428, "b": 4.873, "c": 4.564}, "sites": [["Be", "8b", 0.1714, 0.1613, 0], ["P", "4a", 0, 0.3236, 0.484], ["N", "4a", 0, 0.3509, 0.8554], ["N", "8b", 0.16, 0.1733, 0.3794]], "relaxed_in": "r²SCAN", "starting_structure": "a calculated one, made by putting other elements into a structure from the Materials Project or the Crystallography Open Database and relaxing it with the learned potential PET-OMat"}, "values": {"host_band_gap_eV": 6.33, "stable_charges": [1, -1], "further_charges_may_be_stable": true, "transition_levels": [{"charges": "+1/-1", "above_valence_band_eV": 4.91, "below_conduction_band_eV": 1.42}], "formation_energy_with_fermi_level_at_valence_band_top_eV": {"+1": -1.83, "0": 3.42, "-1": 7.99}, "formation_energy_with_fermi_level_in_mid_gap_eV": 1.34, "growth_for_these_energies": {"favours_the_defect": "most", "chemical_potentials_from_elements_at_0_K_eV": {"O": -3.99, "N": -1.03}, "in_equilibrium_with": ["N₂ gas at 1000 K and 1 bar", "elemental P", "solid BeO from the Materials Project"]}, "capture_of_a_carrier": {"charge_before": -1, "captures": "hole", "zero_phonon_line_eV": 4.57, "relaxation_energy_eV": 1.41, "mean_phonon_energy_meV": 83, "huang_rhys_factor": null, "classical_barrier_to_nonradiative_capture_eV": null, "emission_peak_if_radiative_eV": 3.17, "emission_width_at_300_K_eV": 0.84}}, "ground_state": {"method": "r²SCAN", "program": "our DFT code", "energy_above_hull_meV_per_atom": 0, "magnetic_order": "none"}, "notes_on_the_results": {"notes": ["Charges from +1 to −3 were calculated, in a supercell of 96 atoms whose images lie 9.7 Å apart. There, at one mean-value k-point, away from Γ, VASP relaxed 20 defect structures with PBEsol, and then, with r²SCAN, the best at each charge that the defect held. A relaxation stops, often at its first step in the second functional, once it is predicted to gain under 4 meV more in the first or 8 meV in the second, and that gain is counted. One that runs out of steps may have up to 50 meV left. The size correction (after Kumagai and Oba) uses a static permittivity of 8.3 to 9.4 by axis. Of two sites it is on the one that is lowest at a charge of +1, by 1.00 eV in PBEsol. Its other charges were started only there, and on another site its levels may differ.", "Aligned by the mean electrostatic potential, HSE06's valence-band top lies 0.71 eV below r²SCAN's, and its conduction-band bottom 0.08 eV above r²SCAN's, whose gap is 5.53 eV with the supercell's settings. Unless it is said below, a deep level stays put while those edges move, so its depth changes by that edge's shift.", "The formation energies and levels are from single points in our DFT code with r²SCAN, at the same k-point, on the structures that VASP relaxed: the perfect cell's and the defect's at charges of +1, 0, −1, −2 and −3. The elements' energies are our DFT code's too, as the chemical potentials are. The structures, the spins, the orbitals that decide which states count and the relaxation that follows a capture are VASP's. So are r²SCAN's own gap and band edges above.", "The level (+1/−1) takes more than one electron at once (negative U), and there the charge 0 lies 0.34 eV higher.", "At a charge of +1, it has 1 P at 1.63 Å and 3 Be at 1.83 to 1.86 Å, where N had 1 P at 1.61 Å and 3 Be at 1.73 Å. At a charge of −1, it has 3 Be at 1.52 to 1.58 Å, where N had 1 P at 1.61 Å and 3 Be at 1.73 Å (of which 1 P is now 2.43 Å away), and lies 0.8 Å off the site. At a charge of −3, it has 3 Be at 1.52 to 1.62 Å, where N had 1 P at 1.61 Å and 3 Be at 1.73 Å (of which 1 P is now 2.26 Å away), and lies 0.6 Å off the site.", "At a charge of −1 the defect can capture a hole from the valence-band top, which frees 4.57 eV. The atoms then move, by 1.7 amu^½ Å in mass-weighted distance, and give 1.41 eV to phonons, so the emission peaks at 3.17 eV. Of that relaxation, 0.25 eV is the correction for the cell's size, mostly for the ions' polarisation beyond it. The motion and its forces are only those within the cell. By the forces that set off that motion, the phonons' mean energy is 83 meV. That makes the band 0.81 eV wide at half its height in the cold, and 0.84 eV at 300 K. The classical barrier to capture and the Huang–Rhys factor are too sensitive to the small forces that were left on the initial structure to be given. Any error in HSE06's gap passes into these energies. This capture is at the level (0/−1), 4.57 eV above the valence-band top and 1.76 eV below the conduction-band bottom. That isn't among the levels above, since the state at a charge of 0 misses being stable by 0.34 eV where it comes nearest. In that state, with one unpaired electron and 71% of the atoms' spin on one P and one O, it has 3 Be at 1.62 Å, where N had 1 P at 1.61 Å and 3 Be at 1.73 Å (of which 1 P is now 2.18 Å away), and lies 0.4 Å off the site. Stiff modes rule the phonons' mean energy, so a Huang–Rhys factor made from it would be a lower bound. In our tests in GaN, this method's emission peaks were 0.15 to 0.9 eV too low.", "At a charge of −3, but for the move of the conduction-band bottom to HSE06's, electrons are bound hardly more deeply than in the perfect crystal, if at all, and may lie on the host. So that charge isn't counted. Whether a charge more negative than −1 is stable isn't known, since that turns on an energy that this method can't give.", "These numbers aren't settled, and are only for information. With the Fermi level at the valence-band top, the formation energy came out at 14.23 eV at a charge of −2 and 20.32 eV at −3. Counted from the valence-band top, the runs put the level (−1/−3) at 6.16 eV.", "N₂ and O₂ are taken as no richer than at 1000 K and 1 bar, and all else is at 0 K. With the Fermi level less than 1.83 eV above the valence-band top its energy is below zero, so it would form until it had pushed the Fermi level back.", "Only the nearest neighbours are listed, so longer bonds may be left out. HSE06 often makes so wide a gap too narrow, by a few tenths of an eV or, in the widest, by over 2 eV, so levels may lie further from one edge or both than is given, and one just inside the true gap may be missed. The edges' error also passes into the formation energies of charged states, and of those with a shallow or localised carrier."]}, "run_times": {"this_property": ["Our DFT code, r²SCAN single point (12 atoms, 90 k-points): 3 s on 4 vCPUs (AMD EPYC 9R45).", "Our DFT code, HSE06 single point with band energies (12 atoms, 64 k-points, bands at 4 k-points): 15 s on 16 vCPUs (AMD EPYC).", "Our DFT code, r²SCAN single point with band energies (12 atoms, 216 k-points, bands at 4 k-points): 4 s on 4 vCPUs (AMD EPYC 9R45).", "Our DFT code, r²SCAN DFPT Γ-point phonons, permittivity and Born charges with their ground state (12 atoms, 90 k-points, further k-points of its own for the field's response): 14 s on 16 vCPUs (AMD EPYC).", "pydefect, finite-size charge corrections, 22 runs: 2 s each on 4 vCPUs (Intel Xeon), summing to 44 s.", "Our DFT code, r²SCAN single point, 6 runs (96 atoms, 1 k-point): from 17 s (charged cell) to 47 s (spin-polarised) on 4 vCPUs (Intel Xeon), summing to 3.3 min.", "Its runs, timed or not, include those on the perfect crystal, and any on an element, but not those behind its hull of competing phases."]}}